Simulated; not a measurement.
{"formula": "Ba(OH)Br·2H2O", "space_group": "P4/nmm", "property": "Seebeck coefficient against doping and temperature", "of": {"carriers": "holes"}, "method": {"name": "Boltzmann equation at a constant relaxation time, on HSE06's bands with spin–orbit coupling", "program": "The DFT code and BoltzTraP2 26.3.1", "known_error": "In our only tests with gaps over 1 eV in r²SCAN, on three oxides and TiCoSb, whose gaps reach 2.2 eV, it fell short of all 14 measured coefficients, typically by a third. Our tests had bands that were fitted to HSE06's levels at fewer k-points. Our checks add no k-points between the lines that a note describes, so a value can occasionally be off by several times what they show, above all where many bands cross near an edge, as in a supercell."}, "notes": ["Each mass is that of one parabolic band with as many holes and the same conductivity or Seebeck coefficient.", "While one sign of carrier conducts, the coefficient depends on how the relaxation time changes with energy, and not on its length. The second set of values has scattering in proportion to the density of states, which in doped crystals missed measurements by more, nearly always falling short, and sometimes had the wrong sign.", "Doping only moves the Fermi level in the static crystal's bands, which is crude at 10²¹ per cm³. Phonon drag and polarons are left out, and whether the crystal can be so doped or so heated isn't calculated.", "The remaining notes are on the crystal's structure and ground state.", "The gap in r²SCAN+rVV10 is typically 20 to 30% too narrow, by our tests."], "caution": "Some of these results are doubtful; see the notes after them.", "structure": {"origin_choice": 2, "cell": {"a": 4.551, "c": 11.561}, "sites": [["Ba", "2c", 0.25, 0.25, 0.1933], ["O", "2c", 0.25, 0.25, 0.5614], ["O", "4f", 0.75, 0.25, 0.331], ["H", "2c", 0.25, 0.25, 0.4783], ["H", "8i", 0.25, 0.5707, 0.6178], ["Br", "2c", 0.25, 0.25, 0.9015]], "relaxed_in": "r²SCAN+rVV10", "starting_structure": "a measured one, of the deuterated compound, from the Crystallography Open Database"}, "values": {"net_doping_per_cm3": [1e+18, 1e+19, 1e+20, 1e+21], "seebeck_coefficient_microvolt_per_K": {"300 K": [643, 446, 260, 121], "600 K": [752, 554, 357, 170], "900 K": [790, 592, 394, 197]}, "seebeck_coefficient_with_scattering_by_density_of_states_microvolt_per_K": {"300 K": [555, 357, 167, 73], "600 K": [680, 482, 288, 126], "900 K": [739, 540, 344, 157]}, "seebeck_coefficient_by_axis_microvolt_per_K": {"a": {"300 K": [643, 446, 259, 122], "600 K": [752, 554, 358, 171], "900 K": [790, 592, 394, 197]}, "c": {"300 K": [687, 489, 293, 72], "600 K": [720, 522, 322, 116], "900 K": [775, 576, 378, 190]}}, "conductivity_over_relaxation_time_1e18_per_ohm_m_s": {"300 K": [0.009, 0.089, 0.82, 6.0], "600 K": [0.0063, 0.062, 0.61, 5.5], "900 K": [0.0051, 0.051, 0.5, 4.6]}, "conductivity_over_relaxation_time_by_axis_1e18_per_ohm_m_s": {"a": {"300 K": [0.013, 0.13, 1.2, 8.8], "600 K": [0.0092, 0.092, 0.91, 8.2], "900 K": [0.0075, 0.075, 0.74, 6.9]}, "c": {"300 K": [0.00039, 0.0039, 0.04, 0.35], "600 K": [0.00027, 0.0027, 0.026, 0.21], "900 K": [0.00019, 0.0019, 0.019, 0.16]}}, "fermi_level_below_the_valence_band_top_eV": {"300 K": [-0.13, -0.07, -0.01, 0.08], "600 K": [-0.33, -0.21, -0.09, 0.05], "900 K": [-0.55, -0.37, -0.19, 0.0]}, "conductivity_mass_in_electron_masses": {"300 K": [3.1, 3.2, 3.4, 4.7], "600 K": [4.5, 4.5, 4.6, 5.1], "900 K": [5.6, 5.6, 5.6, 6.1]}, "seebeck_mass_in_electron_masses": {"300 K": [3.2, 3.2, 3.4, 4.6], "600 K": [3.7, 3.7, 3.7, 3.7], "900 K": [3.3, 3.3, 3.3, 3.1]}, "highest_power_factor_over_relaxation_time_1e10_W_per_m_K2_s": {"300 K": 8.8, "600 K": 16, "900 K": 18}, "doping_at_that_power_factor_per_cm3": {"300 K": 1e+21, "600 K": 1e+21, "900 K": 1e+21}, "seebeck_coefficient_at_that_power_factor_microvolt_per_K": {"300 K": 121, "600 K": 173, "900 K": 197}, "gap_of_these_bands_eV": 6.13}, "ground_state": {"method": "r²SCAN+rVV10", "program": "dft", "energy_above_hull_meV_per_atom": 0, "magnetic_order": "none"}, "notes_on_the_results": {"notes": ["HSE06's levels were calculated at every k-point. A rough fit to them, from r²SCAN's bands, served only to choose the first of those k-points.", "The bands have a gap of 6.13 eV, against a gap of 5.43 eV in r²SCAN with spin–orbit coupling.", "Within 0.3 eV of their top, the valence bands have maxima at Γ (one valley) and at Γ (one valley, 0.08 eV lower).", "The sums count the calculated bands' states within 1.2 eV of the band edges, with BoltzTraP2's limit on the Fermi function's argument (fd._FD_XMAX) set to 60. For the second set, our script finds the mean squared velocity at each energy in bins of 0.005 meV, on up to eight randomly shifted k-meshes.", "BoltzTraP2 interpolated the bands from 172 k-points that symmetry leaves distinct, and misses further points near the edges by about 1 meV. The crystal's lattice planes lie up to 11.6 Å apart, so each k-point near a band edge was put on a line of 12 across the zone, at right angles to those planes. As a check, the sums were repeated with lines of half as many, and with a Fourier series that is smoother from one line to the next, each time with other random shifts. That changes the given tables of Seebeck coefficients and conductivities by 3% or less, with a coefficient's size taken as at least 86 μV/K and at most 500.", "The values without an axis are for grains of all orientations side by side. It can conduct under 5% as well along c as it does at best, so the coefficient there is of little use.", "The highest power factor is sought among the dopings of 10¹⁷ to 10²¹ per cm³ that give the coefficient the carriers' own sign, and leave the Fermi level within 0.5 eV of the gap. At 300 and 900 K it is still rising at one of those limits."]}, "run_times": {"this_property": ["r²SCAN single point, 2 runs (20 atoms): 8 s (36 k-points) and 11 s (192 k-points) on 4 vCPUs (AMD EPYC).", "r²SCAN single point with band energies, 2 runs (20 atoms, 36 k-points): 9 s (bands at 16 k-points) and 11 s (bands at 40 k-points) on 4 vCPUs (AMD EPYC).", "r²SCAN+SOC single point with band energies, 6 runs (20 atoms, 36 k-points): from 9 s (bands at 6 k-points) to 20 s (bands at 43 k-points) on 16 vCPUs (Intel Xeon), summing to 88 s.", "Gaussian-process model of a hybrid's correction to the bands, 5 runs: 1 to 3 s each on 4 vCPUs (AMD EPYC), summing to 10 s.", "HSE06+SOC single point with band energies, 4 runs (20 atoms, 16 k-points, light settings): from 48 s to 1.7 min (both of those: bands at 20 k-points) on 16 vCPUs, summing to 5.3 min.", "HSE06+SOC single point with band energies, 2 runs (20 atoms, 16 k-points, light settings): 7.3 min (bands at 114 k-points) and 28 min (bands at 88 k-points) on 16 vCPUs (Intel Xeon).", "BoltzTraP2, band interpolation and Boltzmann transport, 3 runs (20 atoms, 13 bands): from 27 s (172 irreducible k-points) to 30 s (112 irreducible k-points) on 4 vCPUs (AMD EPYC), summing to 87 s.", "BoltzTraP2, band interpolation and search for valleys (20 atoms, 13 bands, 77 irreducible k-points): 3 s on 4 vCPUs (AMD EPYC).", "Together these used 11 vCPU-hours."]}}